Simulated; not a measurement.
{"step": "Mo(CH2CHCH2)Cp(CO)2* → Mo(cyclo[CCHCHCHCH])(CH2CHCH2)(CO)2* + H*", "covered_by": "O*, 20 in the cell, or 11.4 a nm²", "abbreviations": {"Cp": "cyclopentadienyl, C5H5"}, "face": "Mo(110)", "about": "Part of a network of reactions for the thermal atomic layer deposition of Mo on itself. The slab was cut from the crystal at rev-vdW-DF2's lattice (a = 3.149 Å), and is 6.7 Å thick, with its lowest 50% of atoms held. In rev-vdW-DF2's tests of this slab with Cl, CO and an adatom, a finer k-mesh than the energies' moved an energy of adsorption by up to 0.03 eV (1.5%), a wider cell (where the site was the same) by 0.02 eV (0.8%), and more held layers by 0.02 eV (0.9%), where the percentages are of those energies' mean size. ", "method": "Plane-wave PAW DFT in our DFT code. rev-vdW-DF2 made the structures and vibrations, from starts that learned potentials proposed, and r²SCAN+rVV10, optB88-vdW and RPBE are single points on those structures. optB88-vdW is close kin to rev-vdW-DF2, so their agreement shows little. RPBE has no dispersion, so it binds large fragments too weakly, to the slab and to each other. A star marks what is adsorbed. Energies are electronic, with no zero-point energy unless they say so. PET-MAD ran with D3 dispersion. The slab is Mo100, with its lowest 50 atoms held, in a cell of 1.75 nm² by 25 Å, with a dipole correction. Its k-mesh is 2×2 shifted for structures and 3×3 for energies, which are extrapolated from a Gaussian smearing of 0.2 eV. Each energy had a search for lower electronic states. rev-vdW-DF2's also tested for a magnet, and the other methods have spin only where it found one. In a bond or a structure the slab's atoms are marked (s) and the layer's (l), and z is from the slab's highest atom under the layer alone. Atoms count as bonded within 1.22 times the sum of their covalent radii plus 0.1 Å, and hollows of different stacking aren't told apart. Wavenumbers are with the slab held still, so by the reduced mass the stretch of a bond to one of its atoms is too low, by up to about half where that atom is much the lighter. The layer is held still too, so the stretch of a heavy atom's bond to one of its light atoms can be several times too low. The layer's copies are spectators, and whatever the equation names is added to them. Every structure has that same count, which stay whole on the slab but are arranged anew, and its energy is taken against the layer alone, as its own search arranged it, which needn't be the lowest way. What is added can squeeze the spectators into the rest of a small cell, which can cost more than on a wide face at this coverage. Only a metal atom that is added, bare or in a complex, may bond to spectators, and not if one of its ligands is their like. Any other bond to one counts as another species, and so as another step. Whether such a layer would form, or last at a process's temperature, isn't tested here. Each reactant and product is at its lowest found, in a cell of its own with the whole layer. But Mo(CH2CHCH2)Cp(CO)2* was sought by landing the free molecule, so a lower form may lie behind a barrier. A path may pass through such a form, and the values still count from the given one.", "the_layer_alone_in_rev-vdW-DF2": {"copies_by_their_bonds": {"O to 3 Mo": 16, "O to 4 Mo": 4}}, "search": "The learned potential PET-MAD began 18 scans and 40 guesses with the bonds half made, tried tops in 112 further arrangements of the spectators, and refined the lowest. DFT tried 1 of its lowest paths, and a lower one may exist. Moves between sites, of the spectators too, are taken to be faster than the step.", "known_errors": ["Against 15 barriers of small molecules on Ru, Rh, Ir and NiAl, derived from measurements (three are those of functionals that match molecular beams, one of them RPBE), the mean absolute error was 0.41 eV (46% of the mean size) in rev-vdW-DF2, 0.50 (55%) in r²SCAN+rVV10, 0.35 (39%) in optB88-vdW and 0.16 (18%) in RPBE. On average rev-vdW-DF2 put the 7 from the gas 0.56 eV (77%) too low, the 5 splittings on the surface 0.29 eV (31%) too low and the 3 recombinations 0.28 eV (22%) too high. In rev-vdW-DF2, 29 differences between them of over 0.2 eV (0.87 on average) were 58% off, and 86% had the right sign. So rev-vdW-DF2 missed our pass mark (0.2 eV and 25%, with differences under 50% off and 85% right in sign). RPBE met it. Trends between faces are barely tested. No measured case had a halogen, a precursor or a large ligand, or was on Mo or a silicide.", "In all 26 whole reactions that were checked against tabulated enthalpies (of metal halides, carbonyls and RuO₄), all four methods put the way from the gaseous precursor to the film too far uphill, by a mean 1.6 to 1.9 eV a molecule (47% to 57% of the mean size). Their spread doesn't show this error, and how it's shared among the steps is unknown.", "That check is of clean faces. Among spectators only two values were checked, water's binding among O on Ru and CO's barrier to burning among O on Rh (with 0.44 of a layer, against the measured 0.5), and the mean absolute error was 0.18 eV (20% of the mean size) in rev-vdW-DF2, 0.33 (37%) in r²SCAN+rVV10, 0.18 (21%) in optB88-vdW and 0.27 (30%) in RPBE. These are too few for a pass.", "A lower arrangement may exist. A fragment that is no step's reactant has seldom had such a start.", "Of 161 random states and tops on covered faces, a search twice as long from another seed found one lower by over 0.1 eV for 29 (18%), by 1.12 eV at most, and only a higher one for 25. It found one for 1 of the 2 that had none.", "In 14 random cases with no spin in the narrower cells, VASP's r²SCAN+rVV10 gave the saddles' heights over their two ends within 0.008 eV of this program's on average (1.0% of their mean size), and 0.04 eV at worst."], "outcome": "The top is a saddle that was converged on DFT's forces, with a negative curvature along its mode. DFT relaxations from its two sides gave the structures before and after it. Those could stop at 0.05 eV/Å, so either may be a shelf and no true minimum.", "top_above_the_reactants_eV": {"covered": {"rev-vdW-DF2": 1.88, "r²SCAN+rVV10": 2.03, "optB88-vdW": 1.82, "RPBE": 1.82, "range": "0.21 eV, 11% of their mean size (0.21 eV without RPBE)"}, "clean": {"rev-vdW-DF2": 0.95, "r²SCAN+rVV10": 1.1, "optB88-vdW": 1.05, "RPBE": 1.28}}, "top_above_the_free_molecule_eV": {"covered": {"rev-vdW-DF2": 0.3, "r²SCAN+rVV10": -0.08, "optB88-vdW": 0.48, "RPBE": 3.67, "range": "3.75 eV, 331% of their mean size (0.56 eV without RPBE)", "signs": "differ"}, "clean": {"rev-vdW-DF2": -4.22, "r²SCAN+rVV10": -4.65, "optB88-vdW": -3.81, "RPBE": -1.05}}, "rise_of_the_top_from_the_clean_face_eV": {"rev-vdW-DF2": 4.53, "r²SCAN+rVV10": 4.56, "optB88-vdW": 4.28, "RPBE": 4.72, "range": "0.44 eV, 10% of their mean size (0.28 eV without RPBE)", "signs": "agree"}, "entrance": "PET-MAD pressed the molecule through the layer onto the slab and lifted it off in several ways, and DFT relaxed only the highest point of the lowest one or two, with the height of its centre held and springs that keep its bonds from stretching far, which can raise it. A point whose layer then moved by over 0.8 Å is passed over, so the easiest way in may be lower. It lay 2.3 Å from the slab, and at -1.12 eV against the free molecule in rev-vdW-DF2. So no clear barrier over the gas was seen, but the potential may hide one further in.", "rates": {"about": "By transition-state theory, at kT/h over the highest in free energy of the top and the two sides, with no tunnelling, diffusion or count of equivalent paths. Where two fragments meet, a constant is per site, and is to be multiplied by both coverages. The adsorbate's atoms vibrate harmonically on a rigid slab, with imaginary modes and those under 50 cm⁻¹ raised to that, which understates the entropy of what is loosely bound. They leave out the layer's own vibrations and the entropy of its arrangements. The products apart have no energy here, so no rise to them is counted.", "°C": [200, 300, 400], "forward": {"rev-vdW-DF2_zero_point_change_to_the_top_eV": -0.14, "rev-vdW-DF2_prefactor_over_the_top_at_300_°C_per_s": "2.9e+12", "log10_rate_constant_per_s": {"rev-vdW-DF2": [-6.1, -2.8, -0.5], "r²SCAN+rVV10": [-7.8, -4.2, -1.7], "optB88-vdW": [-5.6, -2.4, -0.1], "RPBE": [-5.6, -2.4, -0.1], "range": [2.2, 1.8, 1.6], "range_without_RPBE": [2.2, 1.8, 1.6]}}, "from_the_gas": {"about": "Of an ideal gas that is trapped at every collision, and then either leaves or takes this step, on 15 sites a nm². It assumes a free way to where the path begins, which may be a ready hole in the layer, so the real chance may be orders of magnitude lower.", "collisions_per_site_and_s_at_10_Pa": [5000.0, 4600.0, 4200.0], "log10_chance_per_collision_if_the_way_in_is_free": {"rev-vdW-DF2": [-10.2, -9.8, -9.5], "r²SCAN+rVV10": [-6.1, -6.4, -6.6], "optB88-vdW": [-12.0, -11.3, -10.8], "RPBE": [-46.1, -39.4, -34.7], "range": [40.0, 33.0, 28.1], "range_without_RPBE": [5.9, 4.9, 4.2]}}}, "in_rev-vdW-DF2": {"apart": {"Mo(CH2CHCH2)Cp(CO)2*": "Mo to 3 Mo; C to 2 Mo; C to 1 Mo; C to 3 Mo; C to 4 Mo; O to 2 Mo", "H*": "H to 3 Mo"}, "along_the_path": {"before": {"eV_against_the_top_on_the_structures_mesh": -1.26, "parting_C12–H13_Å": 1.08, "bonded": "Mo to 2 Mo; C to 2 Mo; O to 2 Mo (×2); C to 3 Mo"}, "top": {"eV_against_the_top_on_the_structures_mesh": 0.0, "parting_C12–H13_Å": 1.49, "bonded": "Mo to 2 Mo; C to 1 Mo; H to 3 Mo; C to 3 Mo; O to 2 Mo (×2); C to 2 Mo"}, "after": {"eV_against_the_top_on_the_structures_mesh": -0.07, "parting_C12–H13_Å": 1.92, "bonded": "Mo to 2 Mo; C to 1 Mo; H to 3 Mo; C to 2 Mo (×2); O to 2 Mo (×2)"}}, "at_the_top": {"bonds_to_the_slab_Å": {"Mo1–Mo(s)": [3.11, 3.15], "C12–Mo(s)": [2.33], "H13–Mo(s)": [1.88, 2.0, 2.09], "C20–Mo(s)": [2.08, 2.3, 2.68], "O21–Mo(s)": [2.2, 2.28], "C22–Mo(s)": [2.15, 2.17], "O23–Mo(s)": [2.12, 2.16]}, "own_bonds_Å": {"Mo1–C2": 2.33, "Mo1–C5": 2.3, "C2–C5": 1.41, "Mo1–C7": 2.38, "C5–C7": 1.4, "Mo1–C10": 2.33, "Mo1–C12": 2.37, "C10–C12": 1.46, "Mo1–C14": 2.37, "C12–C14": 1.44, "Mo1–C16": 2.41, "C14–C16": 1.42, "Mo1–C18": 2.4, "C10–C18": 1.41, "C16–C18": 1.42, "Mo1–C20": 1.98, "C20–O21": 1.32, "Mo1–C22": 2.07, "C22–O23": 1.33}, "bader_charge_e": -1.61, "bader_charges_e": {"Mo1": 1.4, "C2": -0.17, "C5": -0.1, "C7": -0.15, "C10": -0.14, "C12": -0.31, "C14": -0.1, "C16": -0.1, "C18": -0.12, "C20": 0.02, "O21": -1.08, "C22": -0.14, "O23": -1.07}, "work_function_eV": {"the_layer_alone": 6.07, "with_it": 4.83}, "wavenumbers_cm-1": "560i 75 84 94 126 145 150 164 187 210 270 286 298 310 324 337 350 385 406 416 420 442 485 500 517 546 577 592 615 758 771 781 804 814 828 853 872 896 913 925 942 976 993 1012 1045 1058 1106 1143 1145 1162 1209 1212 1232 1282 1350 1383 1400 1403 1455 1500 3040 3049 3060 3117 3130 3132 3137 3145 3157", "to_the_nearest_spectators_Å": ["H11–O(l) 2.19", "C20–O(l) 2.43", "O23–O(l) 2.49"], "structure_Å": "Mo1 0.00 0.00 2.79; C2 1.17 -1.57 4.05; H3 2.08 -1.24 4.54; H4 1.28 -2.42 3.37; C5 -0.09 -1.34 4.66; H6 -0.13 -0.74 5.57; C7 -1.28 -1.62 3.97; H8 -1.32 -2.46 3.28; H9 -2.24 -1.29 4.37; C10 -0.81 2.18 3.02; H11 -1.82 2.40 2.68; C12 0.42 2.27 2.24; H13 0.46 1.41 1.02; C14 1.47 1.83 3.14; H15 2.52 1.76 2.89; C16 0.90 1.54 4.40; H17 1.46 1.22 5.28; C18 -0.50 1.76 4.33; H19 -1.22 1.63 5.14; C20 1.47 -0.58 1.58; O21 2.78 -0.73 1.54; C22 -1.40 -0.74 1.45; O23 -2.65 -1.21 1.55; Mo(s) -1.00 0.67 -0.12; Mo(s) 0.06 -1.86 0.29; Mo(s) 0.95 2.97 0.08; Mo(s) 1.84 0.42 -0.20; Mo(s) 2.80 -2.22 -0.07; Mo(s) -3.63 -0.12 0.02; Mo(s) -2.64 -2.69 -0.03; O(l) -2.73 1.60 0.86; O(l) 1.42 -2.99 1.25; O(l) -5.09 -0.86 1.20"}}, "notes": ["The two faces' tops are bound in unlike ways, so their difference includes a change of path.", "In RPBE the reactant lies above the free molecule at this structure, so barriers and rates from that state mean little there."], "doubts": ["Some of these results are doubtful; see the notes after them."], "notes_on_the_results": {"doubts": ["On PET-MAD 19 of 112 starts of Mo(CH2CHCH2)Cp(CO)2* on the clean face broke up, so it may split as it lands. Its state is only the lowest that stayed whole."]}, "run_times": ["a search for a fragment's layers with the learned potential PET-MAD (137 atoms): 3,365 s on 16 vCPUs (AMD EPYC).", "anneals by molecular dynamics, and relaxations with a learned potential, and not DFT (120 atoms): 127 s on one shared H100.", "relaxations with a learned potential, and not DFT (120 atoms): 2 s on one shared H100.", "rev-vdW-DF2 relaxation of a slab in our DFT code, 5 runs (120 atoms): 97 to 260 s each on 16 vCPUs (AMD EPYC, Intel Xeon).", "rev-vdW-DF2 single point on a slab in our DFT code, with a search for lower electronic states, 3 runs (120 atoms): 42 to 709 s each on 16 vCPUs (AMD EPYC).", "a search for a fragment's poses with the learned potential PET-MAD (123 atoms): 1,533 s on 16 vCPUs (AMD EPYC).", "a search for a step's saddles with the learned potential PET-MAD, 2 runs (123 to 143 atoms): 1,959 to 4,373 s each on 16 vCPUs (AMD EPYC, Intel Xeon).", "a search for a fragment's poses among spectators with the learned potential PET-MAD (143 atoms): 2,046 s on 16 vCPUs (Intel Xeon).", "rev-vdW-DF2 search for a saddle and its ends in our DFT code, with the learned potential PET-MAD choosing the steps (143 atoms): 1,318 s on 16 vCPUs (AMD EPYC).", "r²SCAN+rVV10 single point on a slab in our DFT code, with a search for lower electronic states, 2 runs (120 to 143 atoms): 326 to 742 s each on 16 vCPUs (AMD EPYC, Intel Xeon).", "optB88-vdW single point on a slab in our DFT code, with a search for lower electronic states, 2 runs (120 to 143 atoms): 104 to 468 s each on 16 vCPUs (AMD EPYC, Intel Xeon).", "RPBE single point on a slab in our DFT code, with a search for lower electronic states, 2 runs (120 to 143 atoms): 114 to 260 s each on 16 vCPUs (AMD EPYC, Intel Xeon).", "a run of our DFT code that needed more memory (143 atoms): 336 s on 16 vCPUs (AMD EPYC).", "rev-vdW-DF2 single point on a slab in our DFT code, with a search for lower electronic states (143 atoms): 348 s on 32 vCPUs (Intel Xeon).", "rev-vdW-DF2 force constants of an adsorbate by finite differences in our DFT code, 4 runs (143 atoms): 2,158 to 6,505 s each on 16 vCPUs (AMD EPYC, Intel Xeon)."]}